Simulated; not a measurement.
{"formula": "LaZnPO", "space_group": "P4/nmm", "property": "point defect", "of": {"defect": "interstitial H"}, "method": {"name": "HSE06 supercell at one k-point, with the atoms held where r²SCAN left them after a search in PBEsol, and corrected for its size", "program": "VASP 6.6.1, with our DFT code for the band gap and the permittivities, and pydefect 0.10.1 for the correction", "known_error": "Hydrogen's levels were 0.09 eV from measured ones on average in eight semiconductors."}, "notes": ["Charges from +1 to −1 were calculated, in a supercell of 64 atoms whose images lie 11.4 Å apart. There, at one mean-value k-point, away from Γ, VASP relaxed eleven defect structures with PBEsol, and then, with r²SCAN, the best at each charge that the defect held. A relaxation stops, often at its first step in the second functional, once it is predicted to gain under 4 meV more in the first or 8 meV in the second, and that gain is counted. One that runs out of steps may have up to 50 meV left. The size correction (after Kumagai and Oba) uses a static permittivity of 19 to 26 by axis.", "Only its likeliest places were calculated, so a lower one may have been missed. Only the nearest neighbours are listed, so longer bonds may be left out."], "caution": "Some of these results are doubtful; see the notes after them.", "values": {"host_band_gap_eV": 1.43, "stable_charges": [1, -1], "transition_levels": [{"charges": "+1/-1", "above_valence_band_eV": 1.26, "below_conduction_band_eV": 0.17}]}, "structure": {"origin_choice": 2, "cell": {"a": 4.028, "c": 8.94}, "sites": [["La", "2c", 0.25, 0.25, 0.3608], ["Zn", "2a", 0.75, 0.25, 0], ["P", "2c", 0.25, 0.25, 0.8388], ["O", "2b", 0.75, 0.25, 0.5]], "relaxed_in": "r²SCAN", "starting_structure": "a calculated one from the Materials Project"}, "ground_state": {"method": "r²SCAN", "program": "our DFT code", "energy_above_hull_meV_per_atom": 0, "magnetic_order": "none"}, "notes_on_the_results": {"notes": ["VASP then ran HSE06 on two of the defect's structures and on the perfect cell, with the atoms held. Those are the states that were stable in r²SCAN or might become so, and the hybrid hasn't tested any other charge. The valence-band top is the perfect cell's highest level, moved by r²SCAN's step from its k-point to the true top, and the gap of 1.4 eV is HSE06's by our DFT code.", "As the Fermi level rises through the gap, the defect's charge goes from +1 to −1. (+1/−1) lies 1.26 eV above the valence-band top and 0.17 eV below the conduction-band bottom. It takes more than one electron at once (negative U), and there the charge 0 lies 0.16 eV higher by a hydrogen-like estimate.", "Counting from the valence-band top, the study from r²SCAN's energies, in the same gap, has (+1/−1) at 1.29 eV.", "At a charge of +1, it has 1 P at 1.44 Å. At a charge of −1, it has 4 Zn at 2.16 to 2.19 Å and 1 La at 2.18 Å.", "Much of the conduction-band bottom lies on La, whose 4f levels r²SCAN misplaces, so the defect's levels are less sure than usual.", "The remaining notes are on the crystal's structure and ground state.", "At its size, the gap in r²SCAN is typically 20 to 40% too narrow, by our tests, and can be under half the real one."]}, "run_times": {"this_property": ["Our DFT code, r²SCAN single point (8 atoms, 64 k-points): 7 s on 4 vCPUs (AMD EPYC).", "Our DFT code, HSE06 single point with band energies (8 atoms, 147 k-points, bands at 2 k-points): 52 s on 16 vCPUs (AMD EPYC).", "Our DFT code, r²SCAN single point with band energies (8 atoms, 128 k-points, bands at 4 k-points): 7 s on 4 vCPUs (AMD EPYC).", "Our DFT code, r²SCAN DFPT Γ-point phonons, permittivity and Born charges with their ground state (8 atoms, 144 k-points, 486-point k-mesh for the density and further k-points of its own for the field's response): 33 s on 16 vCPUs (AMD EPYC).", "pydefect, finite-size charge corrections, 13 runs: 2 to 3 s each on 4 vCPUs (AMD EPYC), summing to 28 s.", "Its runs, timed or not, include those on the perfect crystal, and the semilocal search for the defect's structures."]}}